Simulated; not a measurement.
{"material": "amorphous SiO₂/largely crystalline HfO₂ with an oxide layer of 75% Ta and 25% Ba", "family": "dipole layers between amorphous silica and largely crystalline hafnia", "design": {"dopant": "Ta", "codopant": "Ba", "share": 25}, "added_cations_1e14_per_cm2": {"Ba": 1.81, "Ta": 5.44}, "method": "Learned potentials made this structure. NEP89 quenched the two films, and PET-MAD relaxed them, and then, with every mass set to 25 u, melted the middle of the stack at 5000 K, held it at 3200 K for 4.5 ps, cooled it to 1400 K in 9 ps and then to 100 K, and relaxed it. r²SCAN at 500 eV (PAW, Γ point, dipole correction) then relaxed it for up to 12 steps, towards 0.12 eV/Å. Atoms tagged 0 stayed where the potentials put them, and those tagged 2 moved as one body. The undoped stacks' and crystalline oxides' values were calculated beforehand in the DFT code, with the same PAW files. A threshold shift is the vacuum step of a blank, which is the same stack with a layer of HfO₂, less this stack's.", "check_against_measurements": "This method missed its check: for six elements, differences between mean shifts were 0.32 V off, where 0.25 was allowed and predicting no change gives 0.44. That supports a large change's direction, and not its size. The other quantities are unchecked. No measured shift was compared for Ba.", "limits": "There is no silicon channel, gate metal or fixed charge, and the layer was put at the interface by hand. The potentials have no explicit long-range electrostatics. PET-MAD's energies favour large dipoles more than r²SCAN's do, so it probably exaggerates differences between layers. The slab's free faces can set its gap. The melt's height is fixed by an assumed volume for each oxide, which the added thickness mostly repeats.", "note": "This is one small glass. Its step scatters from glass to glass by 0.6 to 1.2 V, depending on the layer, so only the mean of many is a prediction. A state's shares are as the DFT code divides it among the atoms, and another division would give other shares.", "zero_of_the_shifts": "The blank only adds HfO₂ to HfO₂, which should shift nothing, yet its vacuum step lies 0.26 ± 0.05 V from that of the stack with no layer, for an unknown cause. So the zero of these shifts is unsure by about that much, and those from the blank were mostly more negative than the measured ones.", "threshold_shift_of_all_cells_V": {"mean": -0.51, "standard_error": 0.082, "cells": 127, "mean_from_the_stack_with_no_layer": -0.246}, "r2SCAN": {"vacuum_step_hafnia_less_silica_eV": -0.684, "slab_gap_eV": 3.973, "highest_filled_state_shares": {"O": 0.95, "Si": 0.0, "Hf": 0.04, "Ba": 0.0, "Ta": 0.0}, "lowest_empty_state_shares": {"O": 0.33, "Si": 0.01, "Hf": 0.1, "Ba": 0.0, "Ta": 0.55}, "threshold_shift_V": -0.232, "largest_force_left_eV_per_angstrom": 0.067, "dopants": {"Ba": {"effective_coordination_number": 4.74, "oxygen_bond_angstrom": 2.717, "share_of_its_oxygens_on_Si": 0.56, "share_of_its_oxygens_on_Hf": 0.22}, "Ta": {"effective_coordination_number": 4.62, "oxygen_bond_angstrom": 1.905, "share_of_its_oxygens_on_Si": 0.37, "share_of_its_oxygens_on_Hf": 0.48}}, "Si_O_Si_bridges": 43, "oxygens_on_one_Si": 11, "O_O_bonds": 0}, "structure_from_the_learned_potentials": {"cell_angstrom": [10.5, 10.5, 30.0], "elements": "O O O O O O O O O O Si O O Si O Si O Si Si Si O O Si O Si Si O O O O O O O O O Si Si Si Si O O O O Si Si Si Si O O O O O O Si O Si Si Si O Si Si O O O Si O O O O O O O O O Hf O O Hf O O O O Hf Hf O Hf Hf O O O O O O O Hf Hf Hf O O O Hf O O O O Hf O O O O O Hf Hf O O O O Hf O O O Hf Hf O O Hf Hf O O O Hf O Hf O O Hf Hf O Hf O Hf O O O Ba O O Ta O Ta Ta O O O O Ta O O Ba O Ta O O O Ta O O O O", "tags": "1111110101100110011011001100011111101000000011001010110101000101010000002122121222221111211211111221122111122212122222112121221122222111112122111111111111111111111111111", "positions_angstrom": [[2.844, 5.571, 14.342], [5.362, 6.036, 14.513], [9.674, 10.152, 11.042], [1.45, 0.555, 10.087], [9.976, 5.084, 11.161], [1.569, 3.528, 16.047], [4.453, 9.65, 6.9], [7.652, 0.618, 12.576], [8.537, 1.467, 6.452], [8.2, 6.94, 10.533], [4.287, 4.899, 14.2], [7.376, 3.233, 5.139], [0.946, 4.693, 7.141], [3.275, 4.396, 11.37], [5.708, 0.241, 10.758], [6.876, 3.673, 9.062], [5.668, 2.308, 6.664], [5.918, 0.722, 12.295], [1.743, 2.151, 10.424], [7.638, 4.477, 6.18], [7.574, 4.56, 10.175], [6.985, 2.107, 9.504], [7.037, 1.801, 5.924], [3.736, 7.984, 8.959], [6.16, 3.591, 16.105], [0.002, 10.339, 9.672], [4.227, 7.091, 6.553], [0.634, 2.072, 6.732], [2.06, 8.692, 7.034], [9.363, 9.241, 13.542], [4.318, 4.407, 12.646], [3.811, 5.544, 10.282], [6.054, 2.302, 12.709], [0.704, 2.536, 11.602], [7.407, 8.981, 11.676], [10.15, 5.696, 7.164], [7.059, 7.445, 11.525], [1.544, 3.213, 7.47], [5.978, 0.838, 9.311], [6.539, 0.26, 5.547], [0.088, 8.867, 8.866], [5.784, 6.479, 8.529], [7.687, 3.846, 7.678], [4.573, 2.698, 7.79], [6.647, 7.002, 14.511], [4.665, 6.794, 9.674], [0.469, 8.68, 7.284], [9.09, 5.178, 6.039], [5.502, 7.348, 10.988], [5.279, 3.87, 8.704], [5.868, 8.422, 14.773], [10.352, 9.984, 6.508], [1.791, 4.806, 11.757], [8.651, 9.827, 12.249], [9.738, 0.863, 8.639], [0.264, 4.053, 12.167], [5.798, 6.813, 6.922], [8.882, 5.544, 10.121], [4.536, 1.378, 8.746], [9.944, 0.983, 7.038], [3.575, 8.362, 7.37], [7.214, 6.818, 13.009], [6.461, 5.6, 6.093], [6.309, 2.214, 16.973], [6.073, 9.755, 6.763], [3.203, 2.787, 10.917], [9.519, 5.755, 8.658], [6.605, 8.215, 6.611], [3.15, 3.108, 7.129], [6.627, 10.364, 8.179], [1.504, 2.949, 9.058], [10.481, 7.232, 6.767], [4.648, 1.475, 23.044], [6.664, 10.013, 17.106], [1.145, 8.196, 24.434], [1.143, 9.45, 22.85], [6.886, 8.368, 20.395], [6.394, 5.612, 23.333], [8.062, 1.733, 20.135], [1.148, 6.725, 23.046], [6.394, 4.237, 24.804], [8.141, 9.452, 22.851], [9.895, 5.614, 23.333], [4.647, 2.945, 24.435], [1.258, 2.969, 19.246], [1.149, 9.541, 20.729], [8.197, 0.824, 16.839], [0.786, 0.055, 19.0], [8.145, 6.728, 23.043], [7.732, 6.796, 15.668], [2.832, 5.206, 21.276], [1.148, 4.199, 22.854], [0.997, 8.403, 16.711], [6.291, 0.217, 21.298], [2.876, 6.956, 18.566], [0.936, 4.516, 20.68], [10.233, 8.916, 18.159], [2.897, 1.797, 24.861], [2.894, 4.238, 24.812], [4.839, 0.134, 19.062], [10.075, 1.698, 19.377], [9.89, 1.798, 24.861], [2.897, 7.049, 24.861], [9.583, 8.476, 20.398], [9.797, 5.737, 21.224], [4.643, 4.556, 20.589], [2.216, 5.858, 16.813], [6.394, 9.489, 24.809], [8.145, 1.48, 23.035], [4.645, 6.727, 23.042], [2.949, 10.28, 21.163], [9.892, 0.362, 23.334], [7.925, 3.695, 20.654], [6.394, 7.046, 24.86], [9.895, 7.048, 24.859], [4.651, 9.451, 22.848], [4.642, 4.2, 22.852], [2.894, 0.363, 23.333], [0.491, 7.038, 14.54], [9.878, 3.196, 20.811], [1.144, 1.475, 23.05], [4.799, 9.36, 20.685], [4.646, 8.196, 24.433], [10.023, 0.33, 21.224], [2.895, 9.489, 24.802], [8.145, 2.946, 24.43], [8.092, 10.126, 20.63], [3.92, 5.112, 18.786], [8.145, 4.204, 22.848], [6.4, 1.795, 24.858], [8.144, 8.197, 24.434], [9.893, 4.24, 24.805], [6.397, 0.36, 23.333], [4.675, 3.731, 15.31], [9.31, 2.23, 17.657], [2.317, 3.995, 17.857], [8.308, 6.915, 20.293], [3.915, 2.676, 20.245], [1.145, 2.948, 24.438], [1.393, 8.129, 19.344], [2.896, 5.61, 23.338], [9.89, 9.49, 24.806], [1.343, 5.512, 19.051], [6.543, 5.415, 21.167], [2.902, 1.642, 14.604], [8.305, 5.084, 19.126], [0.462, 4.333, 13.773], [0.203, 8.854, 14.992], [9.87, 5.201, 16.449], [8.318, 5.74, 17.223], [1.112, 5.29, 15.292], [8.455, 1.399, 14.925], [9.118, 3.284, 12.601], [7.178, 3.738, 14.832], [8.756, 10.329, 18.697], [5.182, 9.172, 16.428], [4.798, 0.007, 13.142], [8.731, 7.355, 18.211], [3.518, 8.334, 13.26], [6.153, 3.358, 19.608], [4.94, 1.987, 18.834], [3.999, 7.679, 20.095], [3.685, 2.48, 17.573], [1.571, 9.779, 14.222], [7.825, 2.487, 13.563], [9.501, 9.778, 16.307], [4.295, 7.854, 17.372], [6.619, 4.827, 17.042], [3.926, 10.315, 15.897]]}, "structure_after_r2SCAN": {"cell_angstrom": [10.5, 10.5, 30.0], "elements": "O O O O O O O O O O Si O O Si O Si O Si Si Si O O Si O Si Si O O O O O O O O O Si Si Si Si O O O O Si Si Si Si O O O O O O Si O Si Si Si O Si Si O O O Si O O O O O O O O O Hf O O Hf O O O O Hf Hf O Hf Hf O O O O O O O Hf Hf Hf O O O Hf O O O O Hf O O O O O Hf Hf O O O O Hf O O O Hf Hf O O Hf Hf O O O Hf O Hf O O Hf Hf O Hf O Hf O O O Ba O O Ta O Ta Ta O O O O Ta O O Ba O Ta O O O Ta O O O O", "tags": "1111110101100110011011001100011111101000000011001010110101000101010000002122121222221111211211111221122111122212122222112121221122222111112122111111111111111111111111111", "positions_angstrom": [[2.762, 5.764, 14.238], [5.262, 6.289, 14.42], [9.613, 10.187, 11.03], [1.416, 0.569, 10.143], [9.947, 5.233, 11.167], [1.463, 3.826, 16.05], [4.453, 9.65, 6.9], [7.556, 0.728, 12.537], [8.537, 1.467, 6.452], [8.121, 6.999, 10.447], [4.217, 5.119, 14.125], [7.376, 3.233, 5.139], [0.946, 4.693, 7.141], [3.245, 4.438, 11.337], [5.657, 0.264, 10.753], [6.876, 3.673, 9.062], [5.668, 2.308, 6.664], [5.831, 0.899, 12.241], [1.711, 2.183, 10.448], [7.638, 4.477, 6.18], [7.573, 4.572, 10.167], [6.992, 2.104, 9.493], [7.037, 1.801, 5.924], [3.736, 7.984, 8.959], [6.105, 3.855, 16.002], [-0.019, 10.344, 9.682], [4.227, 7.091, 6.553], [0.634, 2.072, 6.732], [2.06, 8.692, 7.034], [9.231, 9.377, 13.54], [4.276, 4.538, 12.609], [3.787, 5.536, 10.211], [6.04, 2.499, 12.496], [0.654, 2.619, 11.588], [7.341, 9.052, 11.627], [10.15, 5.696, 7.164], [7.018, 7.511, 11.478], [1.544, 3.213, 7.47], [5.978, 0.838, 9.311], [6.539, 0.26, 5.547], [0.088, 8.867, 8.866], [5.784, 6.479, 8.529], [7.687, 3.846, 7.678], [4.573, 2.698, 7.79], [6.572, 7.226, 14.412], [4.654, 6.792, 9.663], [0.469, 8.68, 7.284], [9.09, 5.178, 6.039], [5.462, 7.367, 10.972], [5.279, 3.87, 8.704], [5.82, 8.674, 14.586], [10.352, 9.984, 6.508], [1.76, 4.858, 11.693], [8.542, 9.931, 12.223], [9.738, 0.863, 8.639], [0.228, 4.158, 12.136], [5.798, 6.813, 6.922], [8.844, 5.605, 10.107], [4.536, 1.378, 8.746], [9.944, 0.983, 7.038], [3.575, 8.362, 7.37], [7.212, 6.9, 12.961], [6.461, 5.6, 6.093], [6.242, 2.503, 16.908], [6.073, 9.755, 6.763], [3.175, 2.812, 10.937], [9.519, 5.755, 8.658], [6.605, 8.215, 6.611], [3.15, 3.108, 7.129], [6.627, 10.364, 8.179], [1.504, 2.949, 9.058], [10.481, 7.232, 6.767], [4.512, 1.926, 22.952], [6.563, 10.286, 16.993], [1.01, 8.647, 24.342], [1.007, 9.901, 22.758], [6.749, 8.792, 20.32], [6.258, 6.062, 23.241], [7.93, 2.143, 20.016], [1.012, 7.176, 22.954], [6.258, 4.688, 24.712], [8.006, 9.903, 22.759], [9.759, 6.064, 23.242], [4.511, 3.395, 24.343], [1.135, 3.376, 19.193], [1.033, 9.966, 20.64], [8.08, 1.137, 16.778], [0.649, 0.449, 18.903], [8.009, 7.178, 22.951], [7.638, 7.097, 15.601], [2.697, 5.654, 21.179], [1.013, 4.65, 22.762], [0.892, 8.651, 16.7], [6.153, 0.666, 21.2], [2.742, 7.366, 18.444], [0.796, 4.946, 20.592], [10.11, 9.268, 18.12], [2.761, 2.248, 24.769], [2.759, 4.689, 24.72], [4.71, 0.524, 18.973], [9.949, 2.107, 19.288], [9.755, 2.249, 24.769], [2.761, 7.499, 24.769], [9.441, 8.885, 20.31], [9.669, 6.174, 21.127], [4.507, 4.982, 20.509], [2.136, 6.177, 16.7], [6.259, 9.939, 24.717], [8.01, 1.931, 22.943], [4.51, 7.178, 22.95], [2.821, 10.713, 21.077], [9.757, 0.813, 23.242], [7.793, 4.1, 20.595], [6.258, 7.497, 24.768], [9.759, 7.499, 24.768], [4.516, 9.902, 22.757], [4.507, 4.65, 22.76], [2.759, 0.813, 23.242], [0.48, 7.313, 14.468], [9.737, 3.618, 20.724], [1.008, 1.926, 22.958], [4.67, 9.782, 20.603], [4.511, 8.647, 24.341], [9.894, 0.756, 21.129], [2.76, 9.94, 24.71], [8.009, 3.397, 24.338], [7.959, 10.545, 20.546], [3.804, 5.53, 18.707], [8.009, 4.655, 22.756], [6.264, 2.246, 24.766], [8.009, 8.648, 24.343], [9.758, 4.691, 24.713], [6.262, 0.81, 23.241], [4.605, 3.983, 15.26], [9.212, 2.569, 17.538], [2.233, 4.368, 17.822], [8.16, 7.325, 20.199], [3.771, 3.095, 20.164], [1.009, 3.399, 24.346], [1.269, 8.526, 19.298], [2.76, 6.061, 23.246], [9.754, 9.94, 24.714], [1.233, 5.919, 18.954], [6.42, 5.86, 21.072], [2.706, 1.912, 14.698], [8.19, 5.448, 19.06], [0.403, 4.514, 13.728], [0.097, 9.109, 14.977], [9.796, 5.535, 16.372], [8.244, 6.058, 17.154], [1.037, 5.553, 15.214], [8.346, 1.601, 14.84], [9.098, 3.409, 12.537], [7.082, 3.948, 14.694], [8.618, 10.7, 18.616], [5.135, 9.4, 16.27], [4.67, 0.304, 13.12], [8.606, 7.709, 18.13], [3.349, 8.632, 13.251], [6.021, 3.773, 19.558], [4.839, 2.376, 18.794], [3.885, 8.124, 19.937], [3.613, 2.857, 17.505], [1.42, 10.082, 14.21], [7.749, 2.666, 13.458], [9.434, 10.1, 16.268], [4.248, 8.089, 17.211], [6.579, 5.096, 16.922], [3.825, 10.49, 15.768]]}, "run_times": ["melt and quench of 2 cells with the learned potential PET-MAD, 64 runs (169 atoms): 2,035 to 5,130 s each on 4 vCPUs (AMD EPYC, Intel Xeon).", "r²SCAN relaxation, 128 runs (169 atoms): 124 to 1,449 s each on 16 vCPUs (AMD EPYC, Intel Xeon).", "HSE06 single point, 4 runs (169 atoms): 440 to 736 s each on 16 vCPUs (AMD EPYC, Intel Xeon)."]}